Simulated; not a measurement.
{"formula": "Mg2TeSe", "space_group": "P3m1", "property": "point defect", "of": {"defect": "Mn on Mg's site", "site": ["Mg", "1b", "1/3", "2/3", 0.4598]}, "method": {"name": "HSE06 supercell at one k-point, with the atoms held where r²SCAN+rVV10 left them after a search in PBEsol, and corrected for its size", "program": "VASP 6.6.1, with our DFT code for the band gap and the permittivities, and pydefect 0.10.1 for the correction", "known_error": "Twelve levels of V to Ni in five semiconductors, none an oxide or halide, lay 0.2 eV too near the valence band on average and up to 0.75."}, "notes": ["Charges from +3 to −1 were calculated, in a supercell of 48 atoms whose images lie 11.3 Å apart. There, at one mean-value k-point, away from Γ, VASP relaxed 30 defect structures with PBEsol, and then, with r²SCAN+rVV10, the best at each charge that the defect held. A relaxation stops, often at its first step in the second functional, once it is predicted to gain under 4 meV more in the first or 8 meV in the second, and that gain is counted. One that runs out of steps may have up to 50 meV left. The size correction (after Kumagai and Oba) uses a static permittivity of 7.0 to 7.5 by axis. Of two sites it is on the one that is lowest at a charge of +3, by 1.15 eV in PBEsol. Its other charges were started only there, and on another site its levels may differ.", "Where Mn has a partly filled d or f shell, its levels are less sure, since its structures and spins come from semilocal functionals, and a hybrid too can misplace such a shell.", "Only the nearest neighbours are listed, so longer bonds may be left out.", "The remaining notes are on the crystal's structure and ground state.", "The gap in r²SCAN+rVV10 is typically 20 to 30% too narrow, by our tests.", "With spin–orbit coupling a gap in r²SCAN+rVV10 is usually too narrow, so it needn't be nearer the real one than the gap without."], "caution": "Some of these results are doubtful; see the notes after them.", "structure": {"cell": {"a": 4.38, "c": 7.116}, "sites": [["Mg", "1a", 0, 0, 0], ["Mg", "1b", "1/3", "2/3", 0.4598], ["Te", "1a", 0, 0, 0.6073], ["Se", "1b", "1/3", "2/3", 0.0989]], "relaxed_in": "r²SCAN+rVV10", "starting_structure": "a calculated one from the Alexandria database"}, "values": {"host_band_gap_eV": 2.67, "stable_charges": [0], "transition_levels": []}, "ground_state": {"method": "r²SCAN+rVV10", "program": "our DFT code", "energy_above_hull_meV_per_atom": 35, "magnetic_order": "none"}, "notes_on_the_results": {"notes": ["VASP then ran HSE06 on three of the defect's structures and on the perfect cell, with the atoms held. Those are the states that were stable in r²SCAN or might become so, with any other spin that lay lowest in PBEsol but that neither of the two could hold, and the hybrid hasn't tested any other charge. The valence-band top is the perfect cell's highest level, moved by r²SCAN's step from its k-point to the true top, and the gap of 2.7 eV is HSE06's by our DFT code. These values leave out spin–orbit coupling, which narrows the ground state's gap by 0.26 eV.", "The defect is neutral at every Fermi level, with no level found in the gap. No positive state was found to be stable in the gap (though the crossing (+1/0) lies only 0.03 eV inside the valence band). No negative state was found to be stable in the gap.", "Counting from the valence-band top, the study from r²SCAN+rVV10's energies, in the same gap, has (+1/0) at 0.21 eV.", "At a charge of 0, with five unpaired electrons and 99% of the atoms' spin on one Mn, it has 1 Se at 2.54 Å and 3 Te at 2.73 Å, where Mg had 1 Se at 2.57 Å and 3 Te at 2.74 Å.", "In HSE06 some of the charge is in a band at a charge of +3, so that state is left out.", "HSE06 often makes so wide a gap too narrow, by a few tenths of an eV or, in the widest, by over 2 eV, so levels may lie further from one edge or both than is given, and one just inside the true gap may be missed.", "The remaining notes are on the crystal's structure and ground state.", "Another structure of this formula, one from Alexandria in space group I-42d, lies 12 meV per atom below the crystal."]}, "run_times": {"this_property": ["Our DFT code, r²SCAN single point, 2 runs (4 atoms): 6 s (108 k-points) and 11 s (450 k-points) on 4 vCPUs (AMD EPYC).", "Our DFT code, r²SCAN single point with band energies, 2 runs (4 atoms, 108 k-points): 6 s (bands at 7 k-points) and 11 s (bands at 68 k-points) on 4 vCPUs (AMD EPYC).", "Our DFT code, HSE06 single point (4 atoms, 108 k-points): 12 s on 16 vCPUs (AMD EPYC).", "Our DFT code, r²SCAN single point with band energies (4 atoms, 196 k-points, bands at 4 k-points): 8 s on 4 vCPUs (Intel Xeon).", "Our DFT code, r²SCAN DFPT Γ-point phonons, permittivity and Born charges with their ground state (4 atoms, 144 k-points, further k-points of its own for the field's response): 42 s on 4 vCPUs (AMD EPYC).", "pydefect, finite-size charge corrections, 32 runs: 2 to 3 s each on 4 vCPUs, summing to 71 s.", "Its runs, timed or not, include those on the perfect crystal, and the semilocal search for the defect's structures."]}}